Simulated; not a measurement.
{"formula": "Tl4SnS4", "space_group": "P2_1/c", "property": "band gap under pressure", "method": {"name": "r²SCAN+rVV10, from cells of slightly less and more volume with the shape and atoms relaxed, at 0 K", "program": "dft", "known_error": "In our tests of r²SCAN on nine mostly stiff crystals without moments, the gap's dE/d ln V was on average 1.0 eV from the measured one and its dE/dP 7 meV per GPa, though a soft crystal's error per GPa can be many times that."}, "notes": ["The slopes leave out spin–orbit coupling, which can change them.", "The remaining notes are on the crystal's structure and ground state.", "The gap in r²SCAN+rVV10 is typically 20 to 30% too narrow, by our tests.", "With spin–orbit coupling a gap in r²SCAN+rVV10 is usually too narrow, so it needn't be nearer the real one than the gap without."], "caution": "The crystal's structure or ground state is in some doubt; see the notes after the results.", "structure": {"cell": {"a": 8.313, "b": 8.215, "c": 15.312, "beta": 103.65}, "sites": [["Tl", "4e", 0.0269, 0.0184, 0.1227], ["Tl", "4e", 0.1996, 0.101, 0.6344], ["Tl", "4e", 0.3903, 0.6731, 0.6129], ["Tl", "4e", 0.3964, 0.7032, 0.3609], ["Sn", "4e", 0.2084, 0.1157, 0.3793], ["S", "4e", 0.0559, 0.6869, 0.2171], ["S", "4e", 0.1762, 0.6196, 0.9674], ["S", "4e", 0.3025, 0.1481, 0.9687], ["S", "4e", 0.405, 0.0545, 0.2913]], "relaxed_in": "r²SCAN+rVV10", "starting_structure": "a measured one from the Crystallography Open Database"}, "values": {"gap_slope_with_pressure_meV_per_GPa": -102, "gap_slope_with_log_volume_eV": 2.58, "least_direct_gap_slope_with_log_volume_eV": 2.75, "hydrostatic_bulk_modulus_GPa": 25.2}, "ground_state": {"method": "r²SCAN+rVV10", "program": "dft", "energy_above_hull_meV_per_atom": 0, "band_gap_eV": 1.8, "band_gap_with_spin_orbit_eV": 1.66, "magnetic_order": "none"}, "notes_on_the_results": {"notes": ["With 2% less and more volume (steps of 0.02 in ln V), and the shape and atoms relaxed, the pressure changes by +0.54 and −0.47 GPa, which is a bulk modulus of 25.2 GPa. Each 1% of volume changes a by 0.32%, b by 0.31% and c by 0.42%, and the angles too.", "The r²SCAN+rVV10 gap changes by −51 meV when squeezed and by +52 meV when stretched, so dE/d ln V is 2.58 eV and dE/dP is −102.3 meV per GPa.", "The least direct gap changes by −57 meV when squeezed and by +53 meV when stretched, so its dE/d ln V is 2.75 eV and its dE/dP is −109.0 meV per GPa.", "The remaining notes are on the crystal's structure and ground state.", "The ground state's band edges weren't searched for again with spin–orbit coupling, so its gap with that may be too wide."]}, "run_times": {"this_property": ["r²SCAN+rVV10 relaxation in a fixed cell, 9 runs (36 atoms, 48 k-points): from 38 s (3 steps) to 81 s (5 steps) on 16 vCPUs, summing to 8.1 min.", "r²SCAN+rVV10 single point with band energies, 3 runs (36 atoms, 12 k-points, bands at 37 k-points): 22 to 34 s each on 16 vCPUs, summing to 79 s.", "Together these used 2.5 vCPU-hours."]}}